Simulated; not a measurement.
{"formula": "HgGa2S4", "space_group": "I-4", "property": "the band gap in LAK, TASK, mTASK or HLE17, semilocal stand-ins for a hybrid", "method": {"name": "a meta-GGA made for gaps, starting from the crystal as relaxed in r²SCAN", "program": "VASP 6.6.1", "settings": {"functional": "mTASK"}, "run_in": "mTASK", "in_general": "Each meta-GGA is self-consistent on the ground state's structure and magnetic order, without spin–orbit coupling. In our tests against measured gaps, mean errors for s–p semiconductors and wide-gap insulators were: TASK +0.1 and −0.5 eV, mTASK +0.4 and +0.5, LAK −0.2 and −2.4, HLE17 −0.3 and −1.7, and r²SCAN −0.6 and −2.5. All were low for oxides with empty d shells, and TASK averaged −0.7 in oxides and fluorides. VASP gives the levels, and our own scripts find the band edges. Any check in GPAW calls Libxc through a wrapper of our own for LAK and HLE17, and makes some of its PAW files afresh."}, "values": {"band_gap_in_mTASK_in_eV": 2.89, "excess_of_the_least_direct_gap_over_the_band_gap_in_mTASK_in_eV": 0}, "structure": {"cell": {"a": 5.588, "c": 10.26}, "sites": [["Hg", "2a", 0, 0, 0], ["Ga", "2b", 0, 0, 0.5], ["Ga", "2c", 0, 0.5, 0.25], ["S", "8g", 0.2306, 0.2269, 0.6365]], "relaxed_in": "r²SCAN", "starting_structure": "a measured one from the Crystallography Open Database"}, "notes_on_the_results": {"notes": ["Band gap in mTASK, by VASP, on the structure that r²SCAN gave: 2.89 eV, direct, at Γ.", "Band gap in r²SCAN itself, by our DFT code in the ground state: 2.05 eV, direct, at Γ."]}, "run_times": {"this_calculation": ["VASP, mTASK ground state and band-edge search (7 atoms, 4×4×4 k-mesh): 93 s on 16 vCPUs (Intel Xeon)."]}}